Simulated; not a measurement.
{"formula": "Sr4PtZr3O12", "space_group": "P-1", "property": "refractive index and optical absorption", "method": {"name": "r²SCAN by independent particles, moved to HSE06's gap, without excitons, local fields, phonons or spin–orbit coupling", "program": "dft", "known_error": "In our tests on 54 crystals with direct gaps over 1.2 eV, it missed the refractive index measured below the gap by 3% on average, while Abbe numbers were about a quarter too high, and absorption near the edge was often only half the measured."}, "notes": ["If p, d or f levels of Pt form a band edge, spin–orbit coupling mixes them, which can brighten a weak or forbidden transition, though not one that parity forbids, and can shrink the spread between polarisations.", "If this gap lies between the filled and the empty d levels of Pt, excitations within that shell can absorb light far below it.", "The onsets share the error of HSE06's gap. We have no test on such crystals, and in our tests on nine compounds of Pd, Pt or Ir without moments, none an oxide, fluoride or chloride, HSE06 missed the measured gap by 0.3 eV on average, either way.", "Coordinates of k are in the reciprocal axes of the conventional cell.", "The remaining notes are on the crystal's structure and ground state.", "In our tests on compounds of Rh, Ir, Pd, Pt or Au with oxygen or a halogen, the gap in r²SCAN was typically 30 to 50% narrower than HSE06's, which may itself be too wide."], "structure": {"cell": {"a": 5.745, "b": 5.752, "c": 8.155, "alpha": 90.06, "beta": 90.01, "gamma": 90.06}, "sites": [["Sr", "2i", 0.0016, 0.4746, 0.2431], ["Sr", "2i", 0.4957, 0.9778, 0.2435], ["Pt", "1a", 0, 0, 0], ["Zr", "1b", 0, 0, 0.5], ["Zr", "1e", 0.5, 0.5, 0], ["Zr", "1h", 0.5, 0.5, 0.5], ["O", "2i", 0.0609, 0.9885, 0.7547], ["O", "2i", 0.2017, 0.7021, 0.469], ["O", "2i", 0.2253, 0.7334, 0.0307], ["O", "2i", 0.2666, 0.2256, 0.0332], ["O", "2i", 0.2982, 0.2014, 0.4678], ["O", "2i", 0.437, 0.4852, 0.7509]], "relaxed_in": "r²SCAN", "starting_structure": "a guess, made by putting other elements into another crystal's structure, and relaxing or resizing it with learned potentials"}, "values": {"refractive_index_at_long_wavelengths": 2.07, "electronic_permittivity": 4.28, "refractive_index_at_589_nm": 2.12, "refractive_index_at_589_nm_by_polarisation": {"at 30° from b": 2.11, "at 22° from a": 2.12, "at 37° from c": 2.12}, "birefringence_at_long_wavelengths": 0.014, "birefringence_at_589_nm": 0.015, "abbe_number": 31, "onset_of_direct_absorption_at_1_per_μm_eV": 4.04, "onset_above_band_gap_eV": 0.62, "onset_of_direct_absorption_at_10_per_μm_eV": 5.1, "direct_absorption_at_589_nm_per_μm": 0, "efficiency_of_an_ideal_solar_cell_0.5_μm_thick_by_direct_absorption_percent": 0.1}, "ground_state": {"method": "r²SCAN", "program": "dft", "energy_above_hull_meV_per_atom": 0, "magnetic_order": "none"}, "notes_on_the_results": {"notes": ["Every transition is moved up by 1.30 eV, which makes the least direct gap 3.55 eV, as in HSE06. The band gap in HSE06 is 3.41 eV, and without phonons nothing is absorbed between the two.", "The transition across r²SCAN's least direct gap, at the zone-boundary point k = (0.5, −0.5, 0), is forbidden or nearly so: its Kane energy 2|p|²/m is under 0.01 eV. The first transition at that point whose mean Kane energy is 1 eV or more lies 1.61 eV higher.", "Direct absorption that is under 1 per μm, but can still matter in a thick piece, begins at the least direct gap of 3.55 eV.", "Some polarisation reaches 1 per μm at 3.93 eV, and at 4.15 eV all of them do, a spread of 0.21 eV. The first polarisation lies at 9° from b and the last nearly perpendicular to the ab plane, 88° apart.", "Up to 11 eV, the mean ε₂, smoothed, has peaks of 4.5 at 6.0 eV, 6.5 at 7.6 eV and 4.6 at 10.4 eV.", "Spin–orbit coupling, which is left out, narrows the band gap by 0.05 eV, but hardly changes the least direct one."]}, "run_times": {"this_property": ["HSE06 single point with band energies (20 atoms, 32 k-points, bands at 1 k-point): 55 s on 16 vCPUs (AMD EPYC).", "r²SCAN single point with independent-particle optics, 2 runs (20 atoms, 64 k-points): 14 s (1 k-point for the optics, 69 empty bands) and 6.8 min (99 empty bands) on 16 vCPUs (AMD EPYC).", "Together these used 2.1 vCPU-hours."]}}